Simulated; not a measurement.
{"guest": "In", "face": "PtSi(011)", "about": "In in place of Pt, from the face inwards. That bears on whether it gathers at the face of a growing film of PtSi, or is buried in it. The face was cut from the crystal with a = 5.66, b = 3.63, c = 5.97 Å, with Si outermost.", "method": "Plane-wave PAW DFT in VASP 6.6.1, with its usual datasets at 450 eV. rev-vdW-DF2 made the structures, from the proposals of the learned potential PET-MAD. RPBE, BEEF-vdW and r²SCAN+rVV10 are single points on those, with all lengths scaled to each one's own lattice. The face is an ideal one, in a small cell with no other defect, and energies are electronic unless they say otherwise. The slab is Pt32Si32, 11.3 Å thick with its lowest 20 atoms held, in a cell of 0.79 nm² by 24.9 Å. Its k-mesh is 3×3 for structures and 4×4 shifted for energies, which are extrapolated from a Gaussian smearing of 0.2 eV, and have a dipole correction. The slab's runs have no spin, and each state was tested for a magnet from one start in rev-vdW-DF2. As the clean slab relaxed, an atom moved by 0.34 Å from the ideal cut. Against rev-vdW-DF2's, lengths are +0.7% in RPBE, +0.5% in BEEF-vdW, -0.5% in r²SCAN+rVV10. The guest is counted from InH3 less 3/2 H2, in the gas, and the atom that it replaces from solid Pt, which needn't be in equilibrium with this compound.", "search": "One Pt atom was replaced in each of 2 of its planes. At each site, PET-MAD relaxed 32 starts up to 1.5 Å off the site, and DFT the lowest one or two that stayed within 2.4 Å of it and left the other atoms on theirs. Any structure in which whole planes of the film had slid was set aside, even if lower, since these values are for the unfaulted film. The guest may be lower between the atoms, on top of the face, or where a neighbour has filled the site, none of which is sought here, and nor is any barrier.", "known_errors": ["Our check against measurements, mostly quoted ones, had only lone atoms in pure metals, with no halogen and only two on a lattice site. It added the interstitials' zero-point energies. For the deepest H's energy against the enthalpy of solution in the bulk, in 14 cases (H), rev-vdW-DF2 was off by a mean 0.11 eV (24% of their mean size), and by 21% in the changes between them, which met our mark. The first figure is 42% in RPBE, 52% in BEEF-vdW and 23% in r²SCAN+rVV10. For the face's state against the deepest, beside the enthalpy of segregation, in 15 cases (C, S, Si and H), rev-vdW-DF2 was off by a mean 0.29 eV (23% of their mean size), and by 56% in the changes between them, which missed our mark. The first figure is 25% in RPBE, 25% in BEEF-vdW and 30% in r²SCAN+rVV10. Those on a lattice site were off by 0.70 eV (50%) and 0.75 eV (79%), against measurements that we had marked beforehand as weak.", "In random samples, the differences between a case's states and tops moved by a mean 0.01 eV (1% of their mean size) and at most 0.10 eV, in 174 cases, with two more k-points each way in rev-vdW-DF2. Lone atoms' formation energies then moved by a mean 0.01 eV (1% of their mean size) and at most 0.14 eV, in 171 cases. The Bader charges' grid wasn't tested.", "Our DFT code, a second code with its own datasets, differed on the energies between states and tops by a mean 0.02 eV (1% of their mean size) and at most 0.14 eV, in 122 cases, and in r²SCAN+rVV10 by a mean 0.02 eV (1% of their mean size) and at most 0.15 eV, in 122 cases. It didn't repeat the formation energies.", "On lattice sites, a larger slab moved those differences in rev-vdW-DF2 by a mean 0.11 eV (13% of their mean size) and at most 0.53 eV, in 18 cases, and the formation energies by a mean 0.09 eV (5% of their mean size) and at most 0.59 eV, in 20 cases.", "Between the atoms, a larger slab moved those differences in rev-vdW-DF2 by a mean 0.08 eV (4% of their mean size) and at most 0.37 eV, in 9 cases, and the formation energies by a mean 0.05 eV (4% of their mean size) and at most 0.20 eV, in 9 cases.", "With three times the starts, on the same potential, 1 of 119 states and 1 of 15 tops were new or over 0.05 eV lower."], "sites": [{"site_under_the_outermost_atoms_Å": 1.0, "the_guest_lies": "beside or over the vacancy, rather than in it", "formation_energy_eV": {"rev-vdW-DF2": -1.0, "RPBE": -0.4, "BEEF-vdW": -0.84, "r²SCAN+rVV10": -0.74, "range": "0.60 eV, 81% of their mean size", "signs": "agree"}, "in_rev-vdW-DF2": {"move_off_the_site_Å": 1.97, "height_over_the_clean_face's_outermost_atoms_Å": 0.78, "nearest_neighbours_Å": {"Pt": [2.91, 3.29], "Si": [3.0, 3.13, 3.14, 3.29, 3.4]}, "bader_charge_e": 0.47, "largest_move_of_a_film_atom_Å": 0.34, "it_and_its_neighbours_Å": "In 0.00 0.00 0.78; Pt 1.87 0.99 -1.21; Si 0.45 -2.78 -0.25; Si -2.66 -1.36 -0.14; Si -0.36 1.48 -1.96; Pt -2.55 0.88 -1.10; Si 0.89 3.06 -0.02; Si 1.72 -1.32 -1.84"}}, {"site_under_the_outermost_atoms_Å": 4.0, "outcome": "No minimum was found with the guest on that site. DFT's starts ended 3 with one of the film's atoms moved by over 1.5 Å."}], "run_times": ["rev-vdW-DF2 single points on a crystal at several volumes in VASP, 2 runs (1 to 8 atoms): 353 to 790 s each on 16 vCPUs (AMD EPYC, Intel Xeon).", "RPBE single points on a crystal at several volumes in VASP, 2 runs (1 to 8 atoms): 21 to 208 s each on 16 vCPUs (AMD EPYC).", "BEEF-vdW single points on a crystal at several volumes in VASP, 2 runs (1 to 8 atoms): 467 to 862 s each on 16 vCPUs (AMD EPYC).", "r²SCAN+rVV10 single points on a crystal at several volumes in VASP, 2 runs (1 to 8 atoms): 132 to 845 s each on 16 vCPUs (AMD EPYC).", "a search with the learned potential PET-MAD, 3 runs (64 atoms): 41 to 82 s each on 16 vCPUs (AMD EPYC, Intel Xeon).", "rev-vdW-DF2 relaxation of a slab in VASP, with the learned potential PET-MAD choosing the steps, 6 runs (64 atoms): 698 to 3,843 s each on 16 vCPUs (AMD EPYC, Intel Xeon).", "rev-vdW-DF2 single point on a slab in VASP, with Bader's charges by critic2, 2 runs (64 atoms): 338 to 457 s each on 16 vCPUs (AMD EPYC).", "RPBE, BEEF-vdW and r²SCAN+rVV10 single points on a slab in VASP, 2 runs (64 atoms): 1,931 to 2,738 s each on 16 vCPUs (AMD EPYC, Intel Xeon).", "rev-vdW-DF2 test for spin in VASP, 2 runs (64 atoms): 1,245 to 1,411 s each on 16 vCPUs (AMD EPYC).", "rev-vdW-DF2 relaxation of a molecule, and its single points in four functionals, in VASP, 2 runs (2 to 4 atoms): 132 to 344 s each on 16 vCPUs (AMD EPYC)."]}